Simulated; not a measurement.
{"formula": "SnV3O8", "space_group": "P1", "property": "refractive index and optical absorption", "method": {"name": "r²SCAN+U by independent particles, moved to HSE06's gap, without excitons, local fields, phonons or spin–orbit coupling", "program": "dft", "known_error": "We have no test on magnets, and in our tests on 54 other crystals with direct gaps over 1.2 eV, it missed the refractive index measured below the gap by 3% on average."}, "notes": ["HSE06 can hold up moments and open a false gap in a compound that is really a metal, as many with one d electron or a mixed valence are.", "The onsets share the error of HSE06's gap. In our tests on seven magnetic oxides of Ti or V, HSE06's gap was 0.9 to 2.2 eV wider than the measured one.", "Coordinates of k are in the reciprocal axes of the conventional cell.", "The remaining notes are on the crystal's structure and ground state.", "r²SCAN+U can choose the wrong magnetic order, or give one to a crystal that really has none.", "A U can give moments to a compound with one d electron that really has none, as it does the metal SrVO₃, and VO₂, whose ions really pair.", "With a U, an order of the d orbitals can distort a crystal far more than it really does."], "caution": "Some of these results are doubtful; see the notes after them.", "structure": {"cell": {"a": 4.539, "b": 4.972, "c": 5.483, "alpha": 90.22, "beta": 90.04, "gamma": 90.85}, "sites": [["Sn", "1a", 0, 0, 0], ["V", "1a", 0.0062, 0.4904, 0.6553], ["V", "1a", 0.5017, 0.9858, 0.4983], ["V", "1a", 0.5078, 0.4944, 0.1701], ["O", "1a", 0.2358, 0.837, 0.7012], ["O", "1a", 0.2394, 0.3549, 0.9584], ["O", "1a", 0.2688, 0.3345, 0.4665], ["O", "1a", 0.2948, 0.8274, 0.221], ["O", "1a", 0.7221, 0.1822, 0.234], ["O", "1a", 0.7328, 0.6705, 0.454], ["O", "1a", 0.7736, 0.1721, 0.709], ["O", "1a", 0.7741, 0.6469, 0.9473]], "relaxed_in": "r²SCAN+U (U = 1 eV on V)", "starting_structure": "a calculated one from the Alexandria database"}, "values": {"refractive_index_at_long_wavelengths": 2.54, "electronic_permittivity": 6.43, "refractive_index_at_589_nm": 2.88, "refractive_index_at_589_nm_by_polarisation": {"at 17° from c": 2.62, "at 16° from b": 2.94, "at 20° from a": 3.08}, "birefringence_at_long_wavelengths": 0.251, "birefringence_at_589_nm": 0.458, "abbe_number": null, "onset_of_direct_absorption_at_1_per_μm_eV": 2.38, "onset_above_band_gap_eV": 0.14, "onset_of_direct_absorption_at_10_per_μm_eV": 2.43, "direct_absorption_at_589_nm_per_μm": 0, "efficiency_of_an_ideal_solar_cell_0.5_μm_thick_by_direct_absorption_percent": 13.9}, "ground_state": {"method": "r²SCAN+U", "program": "dft", "energy_above_hull_meV_per_atom": 32, "magnetic_order": "ferromagnetic"}, "notes_on_the_results": {"notes": ["Every transition is moved up by 1.46 eV, which makes the least direct gap 2.37 eV, as in HSE06. The band gap in HSE06 is 2.24 eV, and without phonons nothing is absorbed between the two.", "The transition across r²SCAN+U's least direct gap, at a point near k = (0.26, 0.22, −0.06), is weak: its Kane energy 2|p|²/m is 0.01 eV, as a mean over polarisations. No transition at that point up to 3.0 eV higher has a mean Kane energy of 1 eV. But absorption is strong just above that gap, so the transition across the least direct gap doesn't describe the edge.", "The polarisations' onsets lie close together: their spread, from where one reaches 1 per μm to where all do, is 0.02 eV.", "Up to 9 eV, the mean ε₂, smoothed, has peaks of 5.6 at 3.0 eV and 6.4 at 5.4 eV.", "The mean index rises by 0.2746 from 656 to 486 nm, for an Abbe number of 6.9, which doesn't count, since the crystal absorbs at or near those wavelengths.", "Sunlight (AM1.5G) offers 9.9 mA/cm² above the band gap of 2.24 eV, of which a film 500 nm thick on a mirror, with no reflection at its front, absorbs 7.8. With only the radiative loss of a perfect absorber with that gap, a film's efficiency would be 13.9%. That is as uncertain as the absorption near the edge.", "The shift exceeds the gap that it corrects, so the strength of the absorption near the edge is uncertain. Where that absorption is strong, the index is uncertain too, even at long wavelengths. In a magnet one shift for all transitions is crude, and those within an ion's own shell, which colour many such crystals, are missing.", "The remaining notes are on the crystal's structure and ground state.", "The crystal's relaxation began in space group P2 with 12 atoms in the primitive cell, and didn't keep that symmetry."]}, "run_times": {"this_property": ["HSE06 single point with band energies (12 atoms, 54 k-points, bands at 9 k-points, spin-polarised): 5.8 min on 16 vCPUs (AMD EPYC).", "r²SCAN+U single point with independent-particle optics, 2 runs (12 atoms, 320 k-points, spin-polarised): 2.2 min (1 k-point for the optics, 31 empty bands) and 14 min (46 empty bands) on 16 vCPUs (AMD EPYC).", "Together these used 5.9 vCPU-hours."]}}